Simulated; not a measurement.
{"step": "CH3CH* → CH3C* + H*", "face": "tetragonal MoSi₂(112)", "about": "Part of a network of reactions for the thermal atomic layer deposition of MoSi2 on itself. The slab was cut from the crystal at rev-vdW-DF2's lattice (a = 3.215, c = 7.867 Å), and is 8.3 Å thick, with its lowest 57% of atoms held and Si outermost. In rev-vdW-DF2 it had the lowest surface energy of 19 endings of 9 low-index faces that aren't polar, each in its smallest cell, at chemical potentials midway between those of the film's equilibria with its two neighbouring solids. In rev-vdW-DF2's tests of this slab with Cl, CO and an adatom, a finer k-mesh than the energies' moved an energy of adsorption by up to 0.02 eV (1.8%), a wider cell (where the site was the same) by 0.03 eV (2.3%), and more held layers by 0.09 eV (7.4%), where the percentages are of those energies' mean size. Its outer atoms shift off their symmetric places, in patterns that lie within 0.02 eV a cell of one another. The film is taken to be this form of the crystal, though it may grow in another, or be amorphous.", "method": "Plane-wave PAW DFT in our DFT code. rev-vdW-DF2 made the structures and vibrations, from starts that learned potentials proposed, and r²SCAN+rVV10, optB88-vdW and RPBE are single points on those structures. optB88-vdW is close kin to rev-vdW-DF2, so their agreement shows little, and RPBE has no dispersion, so it binds large fragments too weakly. A star marks what is adsorbed. Each fragment is alone in its cell on a clean face, where a film that grows is crowded and rough. Energies are electronic, with no zero-point energy unless they say so. The slab is Mo24Si60, with its lowest 48 atoms held, in a cell of 1.24 nm² by 25 Å, with a dipole correction. Its k-mesh is 2×2 shifted for structures and 3×3 for energies, which are extrapolated from a Gaussian smearing of 0.2 eV. Each energy had a search for lower electronic states. rev-vdW-DF2's also tested for a magnet, and the other methods have spin only where it found one. Wavenumbers are with the slab held still, so by the reduced mass the stretch of a bond to one of its atoms is too low, by up to about half where that atom is much the lighter. Reactants and products are each at their lowest found, and apart, from runs that aren't among those timed here. Atoms count as bonded within 1.22 times the sum of their covalent radii plus 0.1 Å, and hollows of different stacking aren't told apart.", "search": "The learned potential PET-MAD began 18 scans and 40 guesses with the bonds half made, and refined the lowest, which it also tried at 24 other places. Another learned potential climbed from 32 copies of the lowest tops. DFT tried 2 of the lowest paths, and a lower one may exist. Moves between sites and conformers are taken to be faster than the step. One calculator jumped between all these structures, which is the likely cause of any warning on its trajectory's energy.", "known_errors": ["Against 15 barriers of small molecules on Ru, Rh, Ir and NiAl, derived from measurements (three are those of functionals that match molecular beams, one of them RPBE), the mean absolute error was 0.41 eV (46% of the mean size) in rev-vdW-DF2, 0.50 (55%) in r²SCAN+rVV10, 0.35 (39%) in optB88-vdW and 0.16 (18%) in RPBE. On average rev-vdW-DF2 put the 7 from the gas 0.56 eV (77%) too low, the 5 splittings on the surface 0.29 eV (31%) too low and the 3 recombinations 0.28 eV (22%) too high. In rev-vdW-DF2, 29 differences between them of over 0.2 eV (0.87 on average) were 58% off, and 86% had the right sign. So rev-vdW-DF2 missed our pass mark (0.2 eV and 25%, with differences under 50% off and 85% right in sign). RPBE met it. Trends between faces are barely tested. No measured case had a halogen, a precursor or a large ligand, or was on Mo or a silicide.", "A random 162 steps were searched again on PET-MAD alone, about three times as hard and from another seed. In rev-vdW-DF2 its top was over 0.1 eV lower (about 14% of a typical barrier) in 24, and that much higher in 11. Only 10 of the lower ones were converged saddles that lead to the products, and those were at most 0.5 eV lower.", "As a test of the program alone, VASP made r²SCAN+rVV10 single points on the same structures for 1099 steps of smaller fragments without spin. Its barriers differed from our DFT code's by a mean 0.004 eV (0.6% of their mean size), and by at most 0.03."], "outcome": "The top is a saddle that was converged on DFT's forces, with a negative curvature along its mode. DFT relaxations from its two sides gave the structures before and after it. Those could stop at 0.05 eV/Å, so either may be a shelf and no true minimum.", "top_above_the_reactants_eV": {"rev-vdW-DF2": 0.74, "r²SCAN+rVV10": 0.86, "optB88-vdW": 0.79, "RPBE": 0.82, "range": "0.12 eV, 15% of their mean size (0.12 eV without RPBE)"}, "reaction_energy_eV": {"rev-vdW-DF2": -0.3, "r²SCAN+rVV10": -0.33, "optB88-vdW": -0.33, "RPBE": -0.27, "range": "0.06 eV, 20% of their mean size (0.03 eV without RPBE)", "signs": "agree"}, "rates": {"about": "By transition-state theory, at kT/h over the highest in free energy of the top and the two sides, with no tunnelling, diffusion or count of equivalent paths. Where two fragments meet, a constant is per site, and is to be multiplied by both coverages. The adsorbate's atoms vibrate harmonically on a rigid slab, with imaginary modes and those under 50 cm⁻¹ raised to that, which understates the entropy of what is loosely bound.", "°C": [200, 300, 400], "forward": {"rev-vdW-DF2_zero_point_change_to_the_top_eV": -0.14, "rev-vdW-DF2_prefactor_over_the_top_at_300_°C_per_s": "7.2e+12", "log10_rate_constant_per_s": {"rev-vdW-DF2": [6.4, 7.6, 8.4], "r²SCAN+rVV10": [5.2, 6.6, 7.6], "optB88-vdW": [6.0, 7.2, 8.1], "RPBE": [5.6, 7.0, 7.9], "range": [1.2, 1.0, 0.8], "range_without_RPBE": [1.2, 1.0, 0.8]}}, "backward": {"rev-vdW-DF2_zero_point_change_to_the_top_eV": -0.05, "rev-vdW-DF2_prefactor_over_the_top_at_300_°C_per_s": "7.7e+12", "log10_rate_constant_per_s": {"rev-vdW-DF2": [2.3, 4.2, 5.5], "r²SCAN+rVV10": [0.7, 2.8, 4.4], "optB88-vdW": [1.5, 3.5, 5.0], "RPBE": [1.8, 3.7, 5.1], "range": [1.6, 1.4, 1.1], "range_without_RPBE": [1.6, 1.4, 1.1]}}}, "in_rev-vdW-DF2": {"apart": {"CH3CH*": "C to 2 Si", "CH3C*": "C to 1 Mo and 2 Si", "H*": "H to 1 Si"}, "along_the_path": {"before": {"eV_against_the_top_on_the_structures_mesh": -0.72, "parting_C1–H2_Å": 1.1, "bonded": "C to 2 Si"}, "top": {"eV_against_the_top_on_the_structures_mesh": 0.0, "parting_C1–H2_Å": 1.66, "bonded": "C to 1 Mo and 2 Si; H to 1 Mo"}, "after": {"eV_against_the_top_on_the_structures_mesh": -0.2, "parting_C1–H2_Å": 2.35, "bonded": "C to 1 Mo and 2 Si; H to 1 Mo and 1 Si"}}, "at_the_top": {"bonds_to_the_slab_Å": {"C1–Si(s)": [1.86, 1.89], "C1–Mo(s)": [2.36], "H2–Mo(s)": [1.78]}, "own_bonds_Å": {"C1–C3": 1.53, "C3–H4": 1.1, "C3–H5": 1.1, "C3–H6": 1.1}, "bader_charge_e": -1.58, "bader_charges_e": {"C1": -1.52, "H2": -0.14, "C3": 0.05, "H4": 0.01, "H5": 0.01, "H6": 0.01}, "work_function_eV": {"clean": 4.58, "with_it": 4.37}, "d_band_centre_of_the_bonded_atoms_when_clean_eV": -0.28, "largest_move_of_a_slab_atom_Å": 0.46, "wavenumbers_cm-1": "849i 159 168 221 348 444 499 621 1004 1035 1051 1354 1429 1433 1685 2917 2976 2986", "structure_Å": "C1 0.00 0.00 0.70; H2 -1.58 -0.50 0.58; C3 -0.06 -0.41 2.17; H4 -0.27 -1.49 2.29; H5 0.91 -0.20 2.66; H6 -0.84 0.15 2.71; Mo(s) -1.48 -0.05 -1.14; Si(s) 1.03 -1.01 -0.48; Si(s) 0.05 1.79 0.11"}}, "run_times": ["a search for a fragment's poses with the learned potential PET-MAD (90 atoms): 207 s on 16 vCPUs (AMD EPYC).", "a search for a step's saddles with the learned potential PET-MAD (90 atoms): 998 s on 16 vCPUs (AMD EPYC).", "rev-vdW-DF2 search for a saddle and its ends in our DFT code, with the learned potential PET-MAD choosing the steps (90 atoms): 789 s on 16 vCPUs (AMD EPYC).", "rev-vdW-DF2 relaxation of a slab in our DFT code (84 atoms): 23 s on 16 vCPUs (AMD EPYC).", "rev-vdW-DF2 single point on a slab in our DFT code, with a search for lower electronic states, 3 runs (84 to 90 atoms): 16 to 350 s each on 16 vCPUs (AMD EPYC).", "r²SCAN+rVV10 single point on a slab in our DFT code, with a search for lower electronic states, 2 runs (84 to 90 atoms): 92 to 164 s each on 16 vCPUs (AMD EPYC).", "optB88-vdW single point on a slab in our DFT code, with a search for lower electronic states, 2 runs (84 to 90 atoms): 29 to 66 s each on 16 vCPUs (AMD EPYC).", "RPBE single point on a slab in our DFT code, with a search for lower electronic states, 2 runs (84 to 90 atoms): 39 to 41 s each on 16 vCPUs (AMD EPYC).", "searches for saddles and their ends with a learned potential, and not DFT (90 atoms): 21 s on one shared H100.", "rev-vdW-DF2 force constants of an adsorbate by finite differences in our DFT code (90 atoms): 836 s on 16 vCPUs (AMD EPYC)."]}